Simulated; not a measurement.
{"formula": "YCo2AsN", "space_group": "Cmcm", "property": "relaxed structure and formation energy", "method": {"name": "r²SCAN", "program": "dft", "known_error": "On magnetic metals in our tests, it missed measured formation enthalpies by 0.08 eV per atom and volumes by 2% on average. Its competing phases and elements may have used any of our builds. Put on one zero, their energies agreed within 0.13 meV per atom in nine of ten, but about one magnetic run in fifty ended in another state."}, "notes": ["A learned potential took the relaxation's first steps, and DFT finished it. No distortion of lower symmetry was looked for, except any that an order of spins or orbitals brings, so the crystal may be unstable against one.", "The hull is built from a list of measured and predicted phases of these elements, in the same method. Most of those were relaxed by a learned potential and then loosely by DFT, which in a few left the potential's cell as it was.", "In our tests the cohesive energies of 22 transition metals missed by 0.4 eV per atom on average, and a compound carries its elements' errors in proportion.", "The states at the Fermi level are averaged over about 0.1 eV.", "Our list of phases has no other structure of this formula, so none was compared.", "r²SCAN can give a metal moments that are too large, or that the real one lacks, and can choose the wrong order.", "r²SCAN puts the magnetic metals Cr, Fe and Co too low in energy beside many of their compounds, so this crystal's energy above the hull may be too high."], "structure": {"cell": {"a": 3.537, "b": 11.062, "c": 6.804}, "sites": [["Y", "4c", 0, 0.4643, 0.25], ["Co", "8f", 0, 0.1633, 0.0503], ["As", "4c", 0, 0.735, 0.25], ["N", "4a", 0, 0, 0]], "relaxed_in": "r²SCAN", "before_relaxation": {"source": "a guess, made by putting other elements into another crystal's structure, and relaxing or resizing it with learned potentials", "space_group": "Cmcm", "cell": {"a": 3.511, "b": 11.117, "c": 6.759}, "sites": [["Y", "4c", 0, 0.4655, 0.25], ["Co", "8f", 0, 0.1625, 0.0515], ["As", "4c", 0, 0.7359, 0.25], ["N", "4a", 0, 0, 0]]}}, "values": {"formation_energy_eV_per_atom": -0.784, "energy_above_hull_meV_per_atom": 83, "cohesive_energy_eV_per_atom": 5.03, "band_gap_eV": 0.0, "states_at_fermi_level_per_eV_per_atom": 0.52, "unenhanced_sommerfeld_coefficient_mJ_per_K2_per_mol_of_atoms": 1.23, "density_g_per_cm3": 7.38, "volume_Å3_per_atom": 13.31, "magnetic_order": "antiferromagnetic", "kind_of_order_is_decided_in_this_method": true, "net_moment_μB_per_formula_unit": 0.0, "dimensions_of_bonding": 3, "is_polar": false, "nearest_neighbours_Å": {"Co–N": 1.84, "Co–As": 2.33, "Y–N": 2.49}, "neighbours": {"Y": "4 N at 2.49 Å, 3 As (1 at 2.99 and 2 at 3.09 Å), 8 Co (4 at 3.05 and 4 at 3.13 Å) and 4 Y (2 at 3.49 and 2 at 3.54 Å)", "Co": "1 N at 1.84 Å, 3 As (1 at 2.33 and 2 at 2.37 Å), 3 Co (2 at 2.70 and 1 at 2.72 Å) and 4 Y (2 at 3.05 and 2 at 3.13 Å) [CoNAs₃ tetrahedron, angles 97 to 116°]", "As": "6 Co (2 at 2.33 and 4 at 2.37 Å) and 3 Y (1 at 2.99 and 2 at 3.09 Å)", "N": "2 Co at 1.84 Å (180° apart) and 4 Y at 2.49 Å"}, "lowest_mixture_of_other_formulas": [{"formula": "YN", "space_group": "Fm-3m", "share_of_atoms": 0.4, "formation_energy_eV_per_atom": -1.959, "structure_is_from": "the Materials Project"}, {"formula": "CoAs2", "space_group": "P2_1/c", "share_of_atoms": 0.3, "formation_energy_eV_per_atom": -0.277, "structure_is_from": "the Materials Project"}, {"formula": "Co", "share_of_atoms": 0.3}], "energy_above_that_mixture_meV_per_atom": 83}, "notes_on_the_results": {"notes": ["Through its 3 As and 4 N, Y shares faces with 2 Y, edges with 2 Y and 10 Co, and corners with 8 Y and 6 Co. Through its 3 As and 1 N, Co shares edges with 5 Y and 3 Co, and corners with 3 Y and 10 Co (Co–As/N–Co 97 to 180°).", "The formation energy is relative to hcp Y (ferromagnetic in r²SCAN, unlike the real metal; the moments lower that metal by about 40 meV per Y atom), ferromagnetic fcc Co (lower in r²SCAN than its usual form), black As (not its usual form) and N₂ molecules.", "The relaxed crystal is itself among the listed phases, one built by analogy with a form of LaCo₂AsN."]}, "run_times": {"relaxation_and_ground_state": ["The learned potential PET-OMat, first guess at the structure, which DFT may not use (10 atoms): 10 s on 4 vCPUs (AMD EPYC).", "r²SCAN single point, 3 runs (10 atoms): from 11 s (80 k-points, spin-polarised) to 33 s (400 k-points, spin-polarised, light settings) on 4 vCPUs, summing to 56 s.", "r²SCAN single point, 12 runs (spin-polarised): from 11 s (10 atoms, 400 k-points, light settings) to 36 s (20 atoms, 200 k-points, light settings) on 16 vCPUs (AMD EPYC), summing to 4.2 min.", "r²SCAN relaxation, 3 runs (spin-polarised): from 14 s (10 atoms, 288 k-points, 6 steps) to 42 s (20 atoms, 162 k-points, 6 steps) on 16 vCPUs (AMD EPYC), summing to 84 s.", "r²SCAN single point (10 atoms, 400 k-points, spin-polarised, light settings): 79 s on 16 vCPUs (AMD EPYC).", "r²SCAN single point (10 atoms, 400 k-points, spin-polarised, light settings): 1.9 min on 4 vCPUs (AMD EPYC).", "r²SCAN single point with band energies (10 atoms, 750 k-points, bands at 451 k-points, spin-polarised): 33 s on 16 vCPUs (AMD EPYC).", "Together these used 2.2 vCPU-hours."]}}